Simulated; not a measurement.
{"formula": "Ti5S8", "space_group": "C2/m", "property": "effective masses", "method": {"name": "HSE06 without spin–orbit coupling or phonons, as the bare bands' conductivity masses, averaged over each edge's carriers at 300 K", "program": "dft"}, "notes": ["HSE06 can hold up moments and open a false gap in a compound that is really a metal, as many with one d electron or a mixed valence are."], "caution": "Some of these results are doubtful; see the notes after them.", "values": {"electron_mass_mₑ": 0.98, "electron_mass_in_the_lightest_direction_mₑ": 0.49, "electron_mass_in_the_heaviest_direction_mₑ": 3.9, "electron_density_of_states_mass_mₑ": 1.4, "effective_density_of_conduction_states_at_300_K_per_cm3": 4e+19, "hole_mass_mₑ": 0.58, "hole_mass_in_the_lightest_direction_mₑ": 0.42, "hole_mass_in_the_heaviest_direction_mₑ": 0.97, "hole_density_of_states_mass_mₑ": 0.57, "effective_density_of_valence_states_at_300_K_per_cm3": 1.1e+19}, "structure": {"cell": {"a": 11.538, "b": 6.882, "c": 8.232, "beta": 133.81}, "sites": [["Ti", "2a", 0, 0, 0], ["Ti", "4h", 0, 0.2644, 0.5], ["Ti", "4i", 0.2559, 0, 0.0108], ["S", "4i", 0.0352, 0, 0.3304], ["S", "4i", 0.4587, 0, 0.6671], ["S", "8j", 0.2082, 0.2491, 0.1697]], "relaxed_in": "r²SCAN", "starting_structure": "a calculated one from the Materials Project"}, "ground_state": {"method": "r²SCAN", "program": "dft", "energy_above_hull_meV_per_atom": 2, "magnetic_order": "antiferromagnetic", "kind_of_order_is_decided_in_this_method": false}, "notes_on_the_results": {"notes": ["Electrons at 300 K, from the DFT code's levels in HSE06, without spin–orbit coupling, which isn't set up here for magnets. The sums are on a k-mesh of 2,048 points, calculated only where there are carriers. HSE06's levels were found at 330 distinct points, and give a gap of 0.13 eV.", "Over all their valleys, the conductivity mass is 0.49 mₑ along b, 1.28 at 4° from c and 3.92 at 4° from the normal to the bc plane, with a harmonic mean of 0.98. The density-of-states mass is 1.36 mₑ, and so the complexity factor is 1.6, which is that mass over the conductivity mass's harmonic mean in all three directions, both unrounded, to the power 3/2. Among the calculated states within 0.1 eV of the edge, the next band of its spin lies at least 0.10 eV higher at the same wavevector. At the centre of the edge's valley, the two are 0.51 eV apart.", "The magnetic cell is twice as large as the crystal's primitive cell. That folds the bands, so the next band can be the same one, brought from another wavevector.", "In these bands the largest site moment is 0.52 μB, against r²SCAN's 0.20 μB. The masses are averaged over any magnetic domains, with the moments held in their order, which a real crystal may have lost at 300 K.", "The least direct gap is only 0.34 eV. Light masses often go nearly as that gap, and then share HSE06's error in it. Their mean at 300 K can be well above the mass at the edge itself.", "Holes at 300 K, from the DFT code's levels in HSE06, without spin–orbit coupling, which isn't set up here for magnets. The sums are on a k-mesh of 2,880 points, calculated only where there are carriers. HSE06's levels were found at 499 distinct points, and give a gap of 0.11 eV.", "Over all their valleys, the conductivity mass is 0.42 mₑ along b, 0.56 at 9° from c and 0.97 at 9° from the normal to the bc plane, with a harmonic mean of 0.58. The density-of-states mass is 0.57 mₑ, and so the complexity factor is 1.0, which is that mass over the conductivity mass's harmonic mean in all three directions, both unrounded, to the power 3/2. Among the calculated states within 0.1 eV of the edge, the next band of its spin lies at least 0.22 eV lower at the same wavevector. At the centre of the edge's valley, the two are 0.43 eV apart.", "In these bands the largest site moment is 0.52 μB, against r²SCAN's 0.20 μB. The masses are averaged over any magnetic domains, with the moments held in their order, which a real crystal may have lost at 300 K. Among opposed moments, carriers in the magnetic shell's own bands disturb the spins as they move, which these bands leave out. That can make them several times heavier, above all with spin ½.", "HSE06's run for the gap ends with other moments than the ground state's: the net moment per formula unit goes from 0.00 to 1.00 μB and the moment on one Ti goes from 0.09 to 0.52 μB.", "The remaining notes are on the crystal's structure and ground state.", "Learned potentials relaxed some other structures of this formula and put them higher, and DFT didn't calculate them, so one may still be lower.", "The magnetic order is undecided, since the lowest states are too close to rank with confidence. Only some starts reach its moments, and DFT often gives such a metal moments that the real one lacks, so this one's may not be real."], "on_the_method": {"known_error": "We have no test on magnets or on so narrow a gap, and in our tests on 15 crystals without moments and with gaps over 1 eV, HSE06's electron masses were typically 10% from the measured ones, while holes' are less sure."}}, "run_times": {"this_property": ["HSE06 single point with band energies, 116 runs (26 atoms, 36 k-points, spin-polarised): from 30 min (bands at 6 k-points) to 75 min (bands at 8 k-points) on 32 vCPUs, summing to 87 h.", "PBEsol+U single point, 2 runs (26 atoms, 9 k-points, spin-polarised): 19 to 73 s each on 4 vCPUs (AMD EPYC).", "PBEsol+U search for the lowest filling of the orbitals (26 atoms, 9 k-points, spin-polarised, light settings): 10 min on 4 vCPUs (AMD EPYC).", "HSE06 single point with band energies, with its SCF unconverged, 2 runs (26 atoms, 36 k-points, bands at 9 k-points, spin-polarised): 2.7 to 3.5 min each on 32 vCPUs (AMD EPYC).", "Together these used 2791 vCPU-hours."]}}